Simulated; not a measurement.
{"formula": "CrRuZn", "space_group": "I4mm", "property": "optical response and colour of a metal", "method": {"name": "r²SCAN", "program": "dft", "known_error": "In our tests on 21 metals, its reflectance near 633 nm missed the measured one by 4 percentage points in the median, but by 19 to 28 in copper, TiN and AuAl₂, and in an earlier test by 38 in VN."}, "notes": ["The spectrum is that of independent particles, without local fields or spin–orbit coupling. The free electrons' damping isn't calculated, but taken as 0.1 eV. The transitions between bands are smeared by 0.1 eV, and their lifetimes, which would smooth peaks and dips, are left out.", "A reflectance is a flat surface's at normal incidence, and the colour is that of its mirror reflection in daylight. They and ε are means over polarisations. The film is free-standing and has that mean ε, and the sunlight is AM1.5G. The sphere is far smaller than the wavelength, and a value for a range is a mean over photon energy.", "These are the figures of the magnetic order that is given, and can change much with that order. The plasma energy and colour can be far off if the moments are false.", "The lowest plasmon is taken as the first energy at which ε₁ rises through zero with an ε₂ under 2, or under 5 if that zero is sharp. The strongest peak of energy loss can lie far higher. Over 8 eV ε₁ often grazes zero, so the plasmon can be many eV wide, and another zero could have counted. Its energy hasn't been tested against measurement.", "The remaining notes are on the crystal's structure and ground state.", "r²SCAN puts the magnetic metals Cr, Fe and Co too low in energy beside many of their compounds, so one that has been made can seem unstable, most of all where that element is among its competing phases.", "r²SCAN can give a metal moments that are too large, or that the real one lacks, and can choose the wrong order.", "r²SCAN's large moments on Cr made several metals' volumes over 5% too large in our tests."], "values": {"unscreened_plasma_energy_of_free_electrons_eV": 2.42, "least_unscreened_plasma_energy_over_polarisations_eV": 0.82, "polarisation_of_plasmon_and_onset": "across c", "lowest_plasmon_eV": 14.15, "interband_onset_eV": null, "reflectance_percent": {"450 nm": 60, "550 nm": 59, "633 nm": 58, "650 nm": 57}, "permittivity_at_633_nm": {"ε1": 14, "ε2": 34}, "interband_ε2": {"0.5 eV": 31, "0.75 eV": 54, "1 eV": 28, "1.25 eV": 28, "1.5 eV": 29, "2 eV": 34, "3 eV": 20, "5 eV": 8.6}, "colour_CIELAB": {"L*": 81, "a*": 0, "b*": 0, "C*": 1}, "sunlight_absorbed_by_an_opaque_piece_percent": 42, "daylight_through_a_10_nm_film_percent": 13, "width_of_hyperbolic_range_eV": 0.0, "absorption_of_a_small_sphere_in_water_um2_per_um3": {"400 to 700 nm": 9.4, "700 to 1350 nm": 3.4}, "mean_interband_ε2_from_800_to_2500_nm": 35}, "structure": {"cell": {"a": 3.046, "c": 8.665}, "sites": [["Cr", "2a", 0, 0, 0], ["Ru", "2a", 0, 0, 0.3431], ["Zn", "2a", 0, 0, 0.6724]], "relaxed_in": "r²SCAN", "starting_structure": "a calculated one from the Alexandria database"}, "ground_state": {"method": "r²SCAN", "program": "dft", "energy_above_hull_meV_per_atom": 68, "magnetic_order": "antiferromagnetic"}, "notes_on_the_results": {"notes": ["The free electrons' plasma energy is 2.42 eV (2.9 across c and 0.8 along c). The plasmon is given for light polarised across c, where the crystal conducts best. That polarisation's ε₁ first rises through zero at 0.35 eV, but with an ε₂ of 51 that is too damped to count as a plasmon. The lowest zero that is sharp, or has little loss, is the plasmon at 14.15 eV.", "Up to 8 eV, the mean ε₂ of the transitions between bands has local peaks of 56 at 0.7 eV and 34 at 2.0 eV. For light polarised across c, the ε₂ of the transitions between bands is already over 1 at 0.3 eV, the lowest energy that is looked at, so no onset is given. A clear window, in which it stays under 1 just above the plasmon, is looked for only where the plasmon lies under 5 eV.", "At 633 nm, depending on the polarisation, it reflects 59% across c and 57% along c, a contrast of 2 points.", "The absorption of a small sphere of it in water has no strong, clear peak between 0.5 and 5 eV, but rises to 62 μm² per μm³ by 5 eV. The sphere's plasmon needs ε₁ near −3.5 and a small ε₂.", "From 7.41 eV to 7.75 eV, ε₁ is negative for one polarisation and positive for another, and that is the widest of several such stretches. But to count as hyperbolic it has to be larger in size than ε₂ in both, and no such range is 0.05 eV wide. Within that stretch it comes nearest at 7.59 eV, where ε is −0.56 + 4.4i across c and 0.51 + 4.1i along c."]}, "run_times": {"this_property": ["r²SCAN single point with independent-particle optics (6 atoms, 1,024 k-points, 89 bands, k·p interpolation between the k-points, spin-polarised): 1.8 min on 4 vCPUs (AMD EPYC)."]}}